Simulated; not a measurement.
{"formula": "TeO2", "space_group": "P4_12_12", "property": "lattice thermal conductivity", "of": {"temperature_K": 600}, "method": {"name": "the phonons' Boltzmann equation with three-phonon, four-phonon and isotope scattering, and wave-like tunnelling between branches, on forces from r²SCAN", "program": "The DFT code, phono3py 4.13 and FourPhonon 1.3, with our own scripts for the force constants", "known_error": "In our test of r²SCAN near 300 K on 7 crystals with such strongly damped phonons, it was typically a factor of 1.4 from the measured value, and mostly too low."}, "notes": ["The conductivity is a mean over directions, for the perfect lattice as it is at 0 K, whether or not that survives to this temperature.", "The force constants were fitted to the forces in 118 randomly displaced supercells, with Born charges found by perturbation theory with r²SCAN.", "The strongest bonds set the cubic forces' share, which says little of a loosely held atom.", "The carriers' medians are weighted by the heat that each mode carries, and that of the free path needn't be the product of the other two. These medians follow whichever modes still carry the heat, so more scattering can raise them.", "Branches are counted from the lowest at each wavevector.", "The phonons' mesh has 847 wavevectors, and a listed mode's share of the heat is that of all its equivalent wavevectors together. The modes nearest Γ also stand for the longer waves that the mesh misses, so their shares, and those of the lowest frequencies, depend on the mesh.", "Tunnelling between branches is in the conductivity, and is left out of the shares of the heat and of the medians. Tunnelling isn't calculated again for any figure in grains, with one isotope or without four-phonon scattering.", "The grains' walls are taken to scatter every phonon.", "Wavevectors q are in the reciprocal axes of the conventional cell.", "The values leave out spin–orbit coupling.", "The remaining notes are on the crystal's structure and ground state.", "The gap in r²SCAN is typically 20 to 30% too narrow, by our tests."], "caution": "Some of these results are doubtful; see the notes after them.", "structure": {"cell": {"a": 4.845, "c": 7.704}, "sites": [["Te", "4a", 0.0299, 0.0299, 0], ["O", "8b", 0.1389, 0.262, 0.184]], "relaxed_in": "r²SCAN", "starting_structure": "a calculated one from the Materials Project"}, "values": {"conductivity_W_per_m_K": 1.8, "conductivity_by_axis_W_per_m_K": {"a": 1.8, "b": 1.8, "c": 1.9}, "isotopically_pure_conductivity_W_per_m_K": 1.8, "conductivity_in_100_nm_grains_W_per_m_K": 1.7, "lattice_thermal_diffusivity_mm2_per_s": 0.71, "isochoric_heat_capacity_MJ_per_m3_K": 2.57, "heat_carriers": {"median_free_path_nm": 7.3, "median_speed_km_per_s": 2.1, "median_lifetime_ps": 3.6, "percent_of_heat_capacity_that_carries_half_the_heat": 1.8}, "frequency_below_which_heat_is_carried_cm-1": {"50%": 51, "90%": 294}, "percent_of_heat_by_frequency_cm-1": {"0 to 50": 48, "50 to 100": 29, "100 to 150": 4, "150 to 200": 2, "200 to 250": 3, "250 to 300": 3, "300 to 350": 3, "350 to 400": 2, "over 400": 5}, "percent_of_heat_by_branch": {"1": 28, "2": 21, "3": 19, "4": 2, "5": 4, "6": 3, "7 to 36": 22}, "modes_that_carry_the_most_heat": [{"branch": 3, "at": "q = (1/11, 0, 1/7)", "equivalent_wavevectors": 8, "frequency_cm-1": 31, "speed_km_per_s": 3.4, "lifetime_ps": 8.4, "percent_of_heat": 2.5}, {"branch": 2, "at": "q = (1/11, 0, 0)", "equivalent_wavevectors": 4, "frequency_cm-1": 19, "speed_km_per_s": 3.0, "lifetime_ps": 16, "percent_of_heat": 2.2}, {"branch": 1, "at": "q = (1/11, 0, 1/7)", "equivalent_wavevectors": 8, "frequency_cm-1": 18, "speed_km_per_s": 2.2, "lifetime_ps": 16, "percent_of_heat": 1.9}, {"branch": 3, "at": "q = (1/11, 1/11, 0)", "equivalent_wavevectors": 4, "frequency_cm-1": 36, "speed_km_per_s": 3.8, "lifetime_ps": 9.7, "percent_of_heat": 1.8}, {"branch": 3, "at": "q = (1/11, 0, 0)", "equivalent_wavevectors": 4, "frequency_cm-1": 19, "speed_km_per_s": 3.0, "lifetime_ps": 13, "percent_of_heat": 1.7}, {"branch": 2, "at": "q = (1/11, 0, 1/7)", "equivalent_wavevectors": 8, "frequency_cm-1": 23, "speed_km_per_s": 2.6, "lifetime_ps": 9.6, "percent_of_heat": 1.7}, {"branch": 1, "at": "q = (1/11, 0, 0)", "equivalent_wavevectors": 4, "frequency_cm-1": 13, "speed_km_per_s": 2.0, "lifetime_ps": 27, "percent_of_heat": 1.7}, {"branch": 3, "at": "q = (0, 0, 1/7)", "equivalent_wavevectors": 2, "frequency_cm-1": 24, "speed_km_per_s": 3.7, "lifetime_ps": 16, "percent_of_heat": 1.6}], "heat_capacity_weighted_anharmonic_linewidth_percent_of_frequency": 6.8, "cubic_forces_at_classical_thermal_displacements_percent_of_harmonic": 22, "four_phonon_percent_of_heat_carrying_phonons_scattering": 14, "tunnelling_percent_of_conductivity": 28}, "ground_state": {"method": "r²SCAN", "program": "dft", "energy_above_hull_meV_per_atom": 0, "magnetic_order": "none"}, "notes_on_the_results": {"notes": ["The conductivity would be 12% higher without four-phonon scattering, and unchanged in the relaxation-time approximation.", "Our own correction for the longest sound waves, which phono3py's mesh samples poorly, gives 6% of the conductivity.", "At 600 K its phonons are strongly damped. Heat then also shifts their frequencies, which is left out, and can change the value by a third or more.", "A separate calculation of its harmonic spectrum, by frozen waves, found no imaginary mode at its own wavevectors.", "The remaining notes are on the crystal's structure and ground state.", "The crystal's relaxation began in space group P2_12_12_1 with 12 atoms in the primitive cell, and ended within 0.03 Å of the higher symmetry of space group P4_12_12."]}, "run_times": {"this_property": ["Drawing of randomly displaced supercells: 2 s on 4 vCPUs (Intel Xeon).", "r²SCAN single point, 56 runs: from 9 s (48 atoms, 4 k-points) to 21 s (60 atoms, 4 k-points) on 4 vCPUs (AMD EPYC), summing to 14 min.", "r²SCAN single point, 66 runs: from 6 s (48 atoms, 2×2×2 k-mesh) to 14 s (60 atoms, 2×2×2 k-mesh) on 16 vCPUs (AMD EPYC), summing to 10 min.", "r²SCAN DFPT permittivity and Born charges with their ground state (12 atoms, 75 k-points, 75-point k-mesh for the density and further k-points of its own for the field's response): 7 s on 16 vCPUs (AMD EPYC).", "phono3py and FourPhonon, phonon Boltzmann transport with three-phonon scattering and randomly sampled four-phonon processes, after a fit of force constants to given forces (12 atoms, 847 three-phonon q-points): 3.7 min on 16 vCPUs (Intel Xeon).", "Together these used 4.7 vCPU-hours."]}}